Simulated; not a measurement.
{"formula": "CuAgAuAl", "space_group": "F-43m", "property": "orbital make-up of the electronic states", "method": {"name": "r²SCAN, with Löwdin's projections of the states", "program": "our DFT code", "known_error": "In our tests on 61 crystals, our DFT code and VASP agreed within 0.05 eV on a centre and 1 point on a share nine times in ten, but another choice of orbitals often changes a share by 10 to 60% of itself, and typically moves a centre by 0.1 eV, or by 0.3 for an early metal's d and 0.7 for a metal's p."}, "notes": ["Our DFT code projects the states on free atoms' orbitals, made orthogonal by Löwdin's method, and our own script averages over energy, so counts and shares are approximate.", "A shell's centre is the mean energy of the middle 80% of its filled states, over all its element's atoms, and its marks are the means around their 10% and 90% points. Its count includes its share of the bonds, so a formally empty shell has one too.", "Energies are from the Fermi level, and states are counted down to −12 eV, or −17 for Al 3p. A shell may have gaps between its marks, so its centre is a mean and needn't be a level. Weight in a distant band can pull a mark far out, and the centre too.", "Densities of states are of both spins, and are converged to about 5%, except beside narrow peaks and in dips. Those at the Fermi level are averaged over about 0.1 eV, so beside a steep edge they take in its tail.", "The rest of the states lies in shells that aren't named, such as most elements' outer s, or in no orbital, as between the atoms. Most metals' empty p shells aren't projected on, so their neighbours' counts and shares take in part of that weight.", "These states are calculated without spin–orbit coupling, which would split Au 5d."], "values": {"filled_shells": {"Cu 3d": {"electrons_per_atom": 9.8, "centre_eV": -2.8, "lower_mark_eV": -4.5, "upper_mark_eV": -2.2}, "Ag 4d": {"electrons_per_atom": 9.8, "centre_eV": -5.72, "lower_mark_eV": -7.0, "upper_mark_eV": -4.0}, "Au 5d": {"electrons_per_atom": 9.6, "centre_eV": -5.56, "lower_mark_eV": -6.9, "upper_mark_eV": -3.5}, "Al 3p": {"electrons_per_atom": 2.7, "centre_eV": -4.05, "lower_mark_eV": -7.7, "upper_mark_eV": -0.7}}, "states_at_the_fermi_level_per_eV_per_atom": 0.25, "mean_states_per_eV_per_atom_in_ranges_from_the_fermi_level": {"−1.5 to 0 eV": 0.3, "−0.3 to 0 eV": 0.26, "0 to 0.3 eV": 0.24, "0 to 1.5 eV": 0.21}, "shares_at_the_fermi_level_percent": {"Al 3p": 40, "Cu 3d": 9, "Au 5d": 8, "Ag 4d": 5, "the rest": 38}, "states_at_the_fermi_level_per_eV_per_atom_of_its_element": {"Cu 3d": 0.094, "Ag 4d": 0.05, "Au 5d": 0.077, "Al 3p": 0.4}}, "structure": {"cell": {"a": 6.221}, "sites": [["Cu", "4a", 0, 0, 0], ["Ag", "4c", 0.25, 0.25, 0.25], ["Au", "4d", 0.75, 0.75, 0.75], ["Al", "4b", 0.5, 0.5, 0.5]], "relaxed_in": "r²SCAN", "starting_structure": "a calculated one from the Alexandria database"}, "ground_state": {"method": "r²SCAN", "program": "our DFT code", "energy_above_hull_meV_per_atom": 61, "magnetic_order": "none"}, "notes_on_the_results": {"notes": ["Within 1.5 eV of the Fermi level the density of states, per eV and atom and averaged over about 0.1 eV, is highest (0.36) at the lower end of that range. Within 1.5 eV of the Fermi level it is lowest (0.16) at the upper end of that range."]}, "run_times": {"this_property": ["Our DFT code, r²SCAN single point with density of states (4 atoms, 10×10×10 k-mesh, 18×18×18 k-mesh for the density of states): 17 s on 4 vCPUs (AMD EPYC)."]}}